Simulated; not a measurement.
{"formula": "Sr6CdZr(BO3)6", "space_group": "R-3", "property": "band gap", "method": {"name": "HSE06, without phonons or spin–orbit coupling, but for the values that name the coupling", "program": "dft"}, "notes": ["Coordinates of k are in the reciprocal axes of the conventional cell."], "structure": {"cell": {"a": 12.232, "c": 9.343}, "sites": [["Sr", "18f", 0.0346, 0.4669, 0.3131], ["Cd", "3a", 0, 0, 0], ["Zr", "3b", 0, 0, 0.5], ["B", "18f", 0.0602, 0.1954, 0.2358], ["O", "18f", 0.0087, 0.265, 0.188], ["O", "18f", 0.0315, 0.8667, 0.1527], ["O", "18f", 0.0456, 0.1605, 0.381]], "relaxed_in": "r²SCAN", "starting_structure": "a calculated one from the Materials Cloud three-dimensional crystals database, as copied in the data set Massive Atomic Diversity"}, "values": {"band_gap_eV": 5.92, "gap_type": "indirect", "valence_top_at": "zone-boundary point k = (0, 1, 0.5)", "conduction_bottom_at": "Γ", "least_direct_gap_eV": 5.99, "least_direct_gap_at": "Γ", "band_gap_with_spin_orbit_eV": 5.91}, "ground_state": {"method": "r²SCAN", "program": "dft", "energy_above_hull_meV_per_atom": 0, "band_gap_eV": 4.76, "magnetic_order": "none"}, "notes_on_the_results": {"notes": ["The gap with spin–orbit coupling is HSE06's, less the 0.01 eV that the coupling takes from the gap in r²SCAN on this structure."], "on_the_method": {"known_error": "In our tests on crystals other than halides to which it gave 4 to 6 eV, HSE06 missed 14 measured band gaps by 0.4 eV on average, nearly always too narrow, and 28 edges of absorption by as much, either way."}}, "run_times": {"this_property": ["HSE06 single point with band energies (32 atoms, 3×3×3 k-mesh, bands at 3 k-points): 41 s on 16 vCPUs (AMD EPYC).", "r²SCAN+SOC single point with band energies (32 atoms, 3×3×3 k-mesh, with a search for the band edges over many further k-points): 20 s on 16 vCPUs (AMD EPYC).", "Together these used 16 vCPU-minutes.", "Of these, the runs added for a study of the band edges with spin–orbit coupling (methods run: r²SCAN+SOC) used 5.3 vCPU-minutes.", "A calculation may also rest on runs that weren't added for it."]}}